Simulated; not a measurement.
{"formula": "C12H16BrNO3", "space_group": "P-1", "property": "electric field gradients and quadrupole couplings", "method": {"name": "r²SCAN+rVV10", "program": "dft", "known_error": "In our tests on 74 crystals, 83 quadrupole couplings of various elements lay typically 10% from the measured ones, and within 25% four times in five, though small ones can be far off."}, "notes": ["The gradients are for atoms at rest. Vzz is the tensor's principal value of largest size. A coupling is the size of eQVzz/h, for the isotope's tabulated quadrupole moment Q (Stone, IAEA, INDC(NDS)-0833, 2021). A site's number counts its element's sites in the structure's order.", "Our tests had no ²H, and no ¹⁴N in a molecule. Where water or a CH₃, NH₃ or NH₄ group turns, a measured coupling is an average, and can be far smaller.", "The remaining notes are on the crystal's structure and ground state.", "In a crystal of molecules, the gap in r²SCAN+rVV10 was typically 35 to 45% narrower than by G₀W₀ in our tests."], "caution": "Some of these results are doubtful; see the notes after them.", "structure": {"cell": {"a": 7.975, "b": 9.009, "c": 9.109, "alpha": 71.52, "beta": 86.9, "gamma": 72.32}, "sites": [["C", "2i", -0.0028, 0.2961, 0.489], ["C", "2i", 0.0598, 0.2252, 0.2397], ["C", "2i", 0.1364, 0.2324, 0.3853], ["C", "2i", 0.1976, 0.4938, 0.2618], ["C", "2i", 0.2628, 0.0672, 0.4737], ["C", "2i", 0.2844, 0.7495, 0.1748], ["C", "2i", 0.3067, 0.7823, 0.0008], ["C", "2i", 0.3759, 0.3383, 0.9309], ["C", "2i", 0.4282, 0.7884, 0.2458], ["C", "2i", 0.4143, 0.3554, 0.7632], ["C", "2i", 0.4932, 0.7271, 0.9601], ["C", "2i", 0.5085, 0.5009, 0.295], ["H", "2i", -0.014, 0.1362, 0.2736], ["H", "2i", 0.0288, 0.6562, 0.8266], ["H", "2i", 0.0589, 0.3008, 0.5907], ["H", "2i", 0.083, 0.7869, 0.4722], ["H", "2i", 0.0903, 0.5829, 0.5726], ["H", "2i", 0.1642, 0.1834, 0.1662], ["H", "2i", 0.1503, 0.81, 0.1981], ["H", "2i", 0.1936, -0.025, 0.5123], ["H", "2i", 0.2214, 0.7342, 0.9516], ["H", "2i", 0.2398, 0.3834, 0.9591], ["H", "2i", 0.3212, 0.0742, 0.5757], ["H", "2i", 0.2968, 0.3776, 0.6942], ["H", "2i", 0.3677, 0.0278, 0.4001], ["H", "2i", 0.4025, 0.7825, 0.3659], ["H", "2i", 0.4439, 0.9071, 0.1796], ["H", "2i", 0.482, 0.2597, 0.1609], ["O", "2i", 0.0518, 0.5698, 0.2003], ["O", "2i", 0.2556, 0.3373, 0.346], ["O", "2i", 0.4136, 0.6419, 0.6415], ["N", "2i", 0.3279, 0.5704, 0.2516], ["Br", "2i", 0.2083, 0.025, 0.8979]], "relaxed_in": "r²SCAN+rVV10", "starting_structure": "a measured one from the Crystallography Open Database"}, "values": {"sites": {"C1": {"Vzz_1e21_V_per_m2": 0.73, "asymmetry": 0.44}, "C2": {"Vzz_1e21_V_per_m2": 0.81, "asymmetry": 0.4}, "C3": {"Vzz_1e21_V_per_m2": 5.4, "asymmetry": 0.04}, "C4": {"Vzz_1e21_V_per_m2": 2.14, "asymmetry": 0.92}, "C5": {"Vzz_1e21_V_per_m2": 0.71, "asymmetry": 0.39}, "C6": {"Vzz_1e21_V_per_m2": 3.35, "asymmetry": 0.48}, "C7": {"Vzz_1e21_V_per_m2": 4.59, "asymmetry": 0.17}, "C8": {"Vzz_1e21_V_per_m2": 2.77, "asymmetry": 0.68}, "C9": {"Vzz_1e21_V_per_m2": -1.14, "asymmetry": 0.64}, "C10": {"Vzz_1e21_V_per_m2": -0.89, "asymmetry": 0.53}, "C11": {"Vzz_1e21_V_per_m2": 2.4, "asymmetry": 0.79}, "C12": {"Vzz_1e21_V_per_m2": 3.63, "asymmetry": 0.83}, "H1": {"Vzz_1e21_V_per_m2": 2.78, "asymmetry": 0.04, "isotope": "2H", "quadrupole_coupling_size_MHz": 0.192, "highest_NQR_line_MHz": 0.146}, "H2": {"Vzz_1e21_V_per_m2": 2.83, "asymmetry": 0.02, "isotope": "2H", "quadrupole_coupling_size_MHz": 0.196, "highest_NQR_line_MHz": 0.148}, "H3": {"Vzz_1e21_V_per_m2": 2.79, "asymmetry": 0.03, "isotope": "2H", "quadrupole_coupling_size_MHz": 0.192, "highest_NQR_line_MHz": 0.146}, "H4": {"Vzz_1e21_V_per_m2": 2.83, "asymmetry": 0.05, "isotope": "2H", "quadrupole_coupling_size_MHz": 0.196, "highest_NQR_line_MHz": 0.149}, "H5": {"Vzz_1e21_V_per_m2": 2.87, "asymmetry": 0.03, "isotope": "2H", "quadrupole_coupling_size_MHz": 0.199, "highest_NQR_line_MHz": 0.15}, "H6": {"Vzz_1e21_V_per_m2": 2.77, "asymmetry": 0.02, "isotope": "2H", "quadrupole_coupling_size_MHz": 0.192, "highest_NQR_line_MHz": 0.145}, "H7": {"Vzz_1e21_V_per_m2": 2.7, "asymmetry": 0.05, "isotope": "2H", "quadrupole_coupling_size_MHz": 0.187, "highest_NQR_line_MHz": 0.142}, "H8": {"Vzz_1e21_V_per_m2": 2.84, "asymmetry": 0.02, "isotope": "2H", "quadrupole_coupling_size_MHz": 0.196, "highest_NQR_line_MHz": 0.148}, "H9": {"Vzz_1e21_V_per_m2": 2.72, "asymmetry": 0.03, "isotope": "2H", "quadrupole_coupling_size_MHz": 0.188, "highest_NQR_line_MHz": 0.143}, "H10": {"Vzz_1e21_V_per_m2": 2.84, "asymmetry": 0.05, "isotope": "2H", "quadrupole_coupling_size_MHz": 0.196, "highest_NQR_line_MHz": 0.15}, "H11": {"Vzz_1e21_V_per_m2": 2.81, "asymmetry": 0.04, "isotope": "2H", "quadrupole_coupling_size_MHz": 0.194, "highest_NQR_line_MHz": 0.148}, "H12": {"Vzz_1e21_V_per_m2": 2.81, "asymmetry": 0.0, "isotope": "2H", "quadrupole_coupling_size_MHz": 0.194, "highest_NQR_line_MHz": 0.146}, "H13": {"Vzz_1e21_V_per_m2": 2.84, "asymmetry": 0.03, "isotope": "2H", "quadrupole_coupling_size_MHz": 0.197, "highest_NQR_line_MHz": 0.149}, "H14": {"Vzz_1e21_V_per_m2": 2.68, "asymmetry": 0.0, "isotope": "2H", "quadrupole_coupling_size_MHz": 0.185, "highest_NQR_line_MHz": 0.139}, "H15": {"Vzz_1e21_V_per_m2": 2.75, "asymmetry": 0.01, "isotope": "2H", "quadrupole_coupling_size_MHz": 0.19, "highest_NQR_line_MHz": 0.143}, "H16": {"Vzz_1e21_V_per_m2": 2.78, "asymmetry": 0.06, "isotope": "2H", "quadrupole_coupling_size_MHz": 0.192, "highest_NQR_line_MHz": 0.147}, "O1": {"Vzz_1e21_V_per_m2": -14.0, "asymmetry": 0.32, "isotope": "17O", "quadrupole_coupling_size_MHz": 8.65, "highest_NQR_line_MHz": 2.54}, "O2": {"Vzz_1e21_V_per_m2": 16.0, "asymmetry": 0.29, "isotope": "17O", "quadrupole_coupling_size_MHz": 9.93, "highest_NQR_line_MHz": 2.93}, "O3": {"Vzz_1e21_V_per_m2": -16.1, "asymmetry": 0.07, "isotope": "17O", "quadrupole_coupling_size_MHz": 9.95, "highest_NQR_line_MHz": 2.98}, "N": {"Vzz_1e21_V_per_m2": -8.0, "asymmetry": 0.13, "isotope": "14N", "quadrupole_coupling_size_MHz": 3.95, "highest_NQR_line_MHz": 3.1}, "Br": {"Vzz_1e21_V_per_m2": 71.5, "asymmetry": 0.02, "Vzz_axis": "towards a neighbouring C", "isotope": "79Br", "quadrupole_coupling_size_MHz": 534, "highest_NQR_line_MHz": 267}}}, "ground_state": {"method": "r²SCAN+rVV10", "program": "dft", "energy_above_hull_meV_per_atom": 197, "magnetic_order": "none"}, "notes_on_the_results": {"notes": ["By Löwdin's projections, Br's p orbital along the axis of Vzz holds 1.24 electrons, and the two across it 1.96 each on average. These counts move charge from anions to cations, so they compare only between sites with like neighbours, and to about 0.03 electron. In our tests such counts followed large changes of a gradient, but not always those of about 10%.", "Where the asymmetry is near 1, Vzz's sign and axis say little.", "The remaining notes are on the crystal's structure and ground state.", "Its volume ends 6% smaller than in the measured structure from which it began. The calculation leaves out thermal and zero-point expansion."]}, "run_times": {"this_property": ["r²SCAN+rVV10 single point with electric field gradients (66 atoms, 80 k-points): 49 s on 16 vCPUs (Intel Xeon).", "r²SCAN+rVV10 single point (66 atoms, 80 k-points): 58 s on 16 vCPUs (Intel Xeon).", "Together these used 29 vCPU-minutes."]}}